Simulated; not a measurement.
{"formula": "Ba2CuZn2P3", "space_group": "P6_3/mmc", "property": "phonon spectrum", "method": {"name": "harmonic phonons by finite displacements in r²SCAN", "program": "The DFT code for the forces and phonopy 4.13 for the interpolation, with our own scripts for the force constants and sums", "known_error": "In our tests of r²SCAN on insulators without moments, the highest optical frequency at Γ, without any longitudinal shift, was typically 1.3% from the measured one (91 crystals) and the entropy at 298 K 1.2% (62), with nine in ten within about 6 and 4%, but one soft polar mode was 30% too low."}, "notes": ["The force constants are from frozen waves at 4 distinct wavevectors, on a superlattice that is at least 8 Å across. The softest waves were calculated again with more k-points.", "On a superlattice under 10 Å across the displacements may be off by 5% or more, since it has few of the long waves on which they rest.", "The sums over the modes are given whether or not the crystal survives to each temperature, and leave out anharmonicity and thermal expansion.", "An instability between the calculated wavevectors could be missed, as could a weak one to a uniform strain.", "The Debye temperature is that of a Debye spectrum with the same mean frequency, and can lie far from the usual one, which rests on the sound waves.", "The dispersion's lines are in the reciprocal axes of the conventional cell, and run from Γ up to the wave that doubles the primitive cell. A point with * is interpolated, which is least sure for the lowest branches, and can make a real mode imaginary. On a superlattice under 10 Å across, a low mode with * can be off by half or more, as one was in our test of HfVGe. Without the LO–TO splitting, its longitudinal modes may be too low at ζ = 0, and any interpolated point is less sure."], "caution": "Some of these results are doubtful; see the notes after them.", "structure": {"cell": {"a": 4.163, "c": 24.064}, "sites": [["Ba", "4e", 0, 0, 0.1541], ["Cu", "2c", "1/3", "2/3", 0.25], ["Zn", "4f", "1/3", "2/3", 0.5383], ["P", "2d", "1/3", "2/3", 0.75], ["P", "4f", "1/3", "2/3", 0.0654]], "relaxed_in": "r²SCAN", "starting_structure": "a calculated one, made by putting other elements into a structure from the Materials Project or the Crystallography Open Database and relaxing it with the learned potential PET-OMat"}, "values": {"has_imaginary_modes": false, "highest_frequency_cm-1": 302, "optical_frequencies_at_gamma_cm-1": [32, 32, 39, 39, 55, 55, 64, 67, 74, 74, 81, 81, 87, 87, 90, 90, 105, 105, 105, 105, 115, 121, 135, 136, 139, 145, 145, 195, 231, 231, 232, 232, 235, 236, 236, 237, 237, 244, 244, 244, 244, 266, 271, 302, 302], "frequencies_at_zone_boundary_cm-1": {"A": [18, 18, 18, 18, 34, 34, 49, 49, 49, 49, 78, 78, 78, 78, 88, 88, 88, 88, 94, 94, 105, 105, 105, 105, 132, 132, 140, 140, 146, 146, 222, 222, 232, 232, 232, 232, 237, 237, 237, 237, 244, 244, 244, 244, 269, 269, 302, 302], "M": [72, 75, 76, 76, 77, 78, 80, 81, 85, 88, 88, 94, 96, 109, 109, 110, 110, 112, 112, 117, 124, 124, 136, 138, 145, 145, 151, 155, 157, 159, 170, 174, 240, 242, 246, 246, 256, 256, 256, 256, 264, 264, 286, 287, 290, 292, 293, 294], "L": [73, 73, 76, 76, 79, 79, 80, 80, 88, 88, 88, 88, 102, 102, 110, 110, 112, 112, 115, 115, 124, 124, 137, 137, 145, 145, 153, 153, 158, 158, 172, 172, 241, 241, 246, 246, 256, 256, 256, 256, 264, 264, 286, 286, 291, 291, 294, 294]}, "dispersion_cm-1": {"(ζ, 0, 0)": {"ζ = 0": [0, 0, 0, 32, 32, 39, 39, 55, 55, 64, 67, 74, 74, 81, 81, 87, 87, 90, 90, 105, 105, 105, 105, 115, 121, 135, 136, 139, 145, 145, 195, 231, 231, 232, 232, 235, 236, 236, 237, 237, 244, 244, 245, 245, 266, 271, 302, 302], "ζ = 1/4*": [55, 58, 62, 62, 63, 65, 72, 77, 82, 85, 87, 91, 96, 97, 98, 99, 107, 108, 111, 111, 115, 115, 126, 131, 132, 133, 134, 139, 141, 146, 188, 206, 240, 240, 241, 246, 248, 248, 250, 250, 258, 259, 261, 262, 270, 271, 287, 287], "ζ = 1/2": [72, 75, 76, 76, 77, 78, 80, 81, 85, 88, 88, 94, 96, 109, 109, 110, 110, 112, 112, 117, 124, 124, 136, 138, 145, 145, 151, 155, 157, 159, 170, 174, 240, 242, 246, 246, 256, 256, 256, 256, 264, 264, 286, 287, 290, 292, 293, 294]}, "(ζ, ζ, 0)": {"ζ = 0": [0, 0, 0, 32, 32, 39, 39, 55, 55, 64, 67, 74, 74, 81, 81, 87, 87, 90, 90, 105, 105, 105, 105, 115, 121, 135, 136, 139, 145, 145, 195, 231, 231, 232, 232, 235, 236, 236, 237, 237, 244, 244, 245, 245, 266, 271, 302, 302], "ζ = 1/3*": [72, 74, 74, 79, 87, 87, 93, 93, 93, 93, 93, 93, 111, 111, 111, 111, 116, 117, 129, 129, 137, 137, 138, 138, 145, 145, 146, 146, 147, 147, 163, 163, 241, 241, 243, 243, 268, 269, 276, 276, 278, 278, 279, 279, 280, 280, 284, 284], "ζ = 1/2": [72, 75, 76, 76, 77, 78, 80, 81, 85, 88, 88, 94, 96, 109, 109, 110, 110, 112, 112, 117, 124, 124, 136, 138, 145, 145, 151, 155, 157, 159, 170, 174, 240, 242, 246, 246, 256, 256, 256, 256, 264, 264, 286, 287, 290, 292, 293, 294]}, "(0, 0, ζ)": {"ζ = 0": [0, 0, 0, 32, 32, 39, 39, 55, 55, 64, 67, 74, 74, 81, 81, 87, 87, 90, 90, 105, 105, 105, 105, 115, 121, 135, 136, 139, 145, 145, 195, 231, 231, 232, 232, 235, 236, 236, 237, 237, 244, 244, 245, 245, 266, 271, 302, 302], "ζ = 1/4*": [9, 9, 18, 26, 26, 43, 43, 50, 53, 53, 75, 75, 80, 80, 81, 87, 87, 89, 89, 105, 105, 105, 105, 106, 127, 134, 139, 141, 142, 147, 204, 231, 231, 232, 232, 233, 236, 236, 237, 237, 244, 244, 245, 245, 267, 270, 302, 302], "ζ = 1/2": [18, 18, 18, 18, 34, 34, 49, 49, 49, 49, 78, 78, 78, 78, 88, 88, 88, 88, 94, 94, 105, 105, 105, 105, 132, 132, 140, 140, 146, 146, 222, 222, 232, 232, 232, 232, 237, 237, 237, 237, 244, 244, 244, 244, 269, 269, 302, 302]}}, "density_of_states": {"bin_width_cm-1": 20, "percent_of_modes": [0, 1, 2, 12, 14, 14, 12, 9, 2, 1, 1, 4, 13, 9, 8, 0]}, "mean_frequency_cm-1": 160, "mean_frequency_by_element_cm-1": {"Ba": 91, "Cu": 130, "Zn": 127, "P": 239}, "debye_temperature_of_the_mean_frequency_K": 308, "widest_gap_cm-1": 0, "zero_point_energy_meV_per_atom": 29.8, "vibrational_free_energy_meV_per_atom": {"50 K": 29, "100 K": 25, "200 K": 4, "298 K": -27, "600 K": -166, "1000 K": -410}, "vibrational_entropy_J_per_K_mol_atoms": {"50 K": 4.0, "100 K": 12.6, "200 K": 26.1, "298 K": 35.2, "600 K": 52.1, "1000 K": 64.7}, "isochoric_heat_capacity_J_per_K_mol_atoms": {"50 K": 8.3, "100 K": 16.3, "200 K": 22.0, "298 K": 23.5, "600 K": 24.6, "1000 K": 24.8}, "isochoric_specific_heat_at_298_K_J_per_g_K": 0.335, "mean_on_site_force_constant_N_per_m": {"Ba": 76, "Cu": 69, "Zn": 71, "P": 110}, "rms_displacement_along_one_axis_at_298_K_Å": {"Ba": 0.092, "Cu": 0.096, "Zn": 0.101, "P": 0.086}, "rms_displacement_along_one_axis_at_0_K_Å": {"Ba": 0.038, "Cu": 0.047, "Zn": 0.048, "P": 0.051}, "rms_displacement_by_axis_at_298_K_Å": {"Ba": {"c": 0.094, "perpendicular to c": 0.091}, "Cu": {"c": 0.094, "perpendicular to c": 0.097}, "Zn": {"c": 0.097, "perpendicular to c": 0.102}, "P": {"c": 0.091, "perpendicular to c": 0.084}}}, "ground_state": {"method": "r²SCAN", "program": "dft", "energy_above_hull_meV_per_atom": 27, "magnetic_order": "none"}, "notes_on_the_results": {"notes": ["With so small a gap the electrons are smeared by 0.15 eV, as a metal's are, which can put some of them across it.", "The band gap in r²SCAN is too small for Born charges, so the LO–TO splitting is left out near Γ, and the top of each band of modes may be too low. So may the highest frequency, and any gap between the bands may be too wide or not be real.", "The zone's boundary is listed only where a wave doubles the cell. The softest mode there has 50% of its kinetic energy on Ba, 23% on Zn, 16% on P and 12% on Cu, and moves the atoms mostly perpendicular to c.", "The spectrum has no gap wider than 6 cm⁻¹.", "The remaining notes are on the crystal's structure and ground state.", "In r²SCAN, a gap as narrow as this crystal's is often half the real one, or less."]}, "run_times": {"this_property": ["r²SCAN single point (16 atoms, 200 k-points): 27 s on 4 vCPUs (AMD EPYC).", "r²SCAN single point, 35 runs: from 16 s (16 atoms, 200 k-points) to 3.7 min (32 atoms, 384 k-points) on 16 vCPUs (AMD EPYC), summing to 39 min.", "phonopy, phonon spectrum and thermal properties from given force constants (16 atoms): 2 s on 4 vCPUs (AMD EPYC).", "phonopy, phonon density of states from given force constants (16 atoms): 2 s on 4 vCPUs (AMD EPYC).", "phonopy, phonon dispersion from given force constants (16 atoms): 2 s on 4 vCPUs (AMD EPYC).", "Together these used 10 vCPU-hours."]}}